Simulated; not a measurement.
{"formula": "Sc2RuSn", "space_group": "P4/mmm", "property": "Bader charges", "method": {"name": "r²SCAN, with Bader's analysis of the density", "program": "our DFT code", "known_error": "In our tests on over 100 crystals, our DFT code's and VASP's mean charges of an element differed by 0.01 e in the median, and by about 0.3 e at most, in perchlorates, where our DFT code's match a calculation with all the electrons."}, "notes": ["A Bader charge is not an oxidation state: in a salt it's usually smaller, and in an alloy it also counts how the atoms share the space.", "Our own script averages the atoms' charges, and gives any maximum of the density on a bond between two like atoms of a non-metal or metalloid to those atoms.", "Electrons between the atoms, as in an electride, count as an atom's unless the density has a maximum there.", "The values leave out spin–orbit coupling."], "values": {"mean_charges_e": {"Sc": 1.45, "Ru": -1.88, "Sn": -1.02}, "mean_basin_volumes_Å3": {"Sc": 11.4, "Ru": 25.2, "Sn": 30.9}}, "structure": {"cell": {"a": 3.227, "c": 7.58}, "sites": [["Sc", "2g", 0, 0, 0.2034], ["Ru", "1c", 0.5, 0.5, 0], ["Sn", "1d", 0.5, 0.5, 0.5]], "relaxed_in": "r²SCAN", "starting_structure": "a calculated one from the Alexandria database"}, "ground_state": {"method": "r²SCAN", "program": "our DFT code", "energy_above_hull_meV_per_atom": 34, "magnetic_order": "none"}, "run_times": {"this_property": ["Our DFT code, r²SCAN single point with Bader charges (4 atoms, 2,700 k-points): 16 s on 4 vCPUs (AMD EPYC)."]}}